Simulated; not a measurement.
{"formula": "Sc2Ni2Pt", "space_group": "P4/mbm", "property": "electric field gradients and quadrupole couplings", "method": {"name": "r²SCAN", "program": "our DFT code", "known_error": "These runs use's own PAW data, which differ from the ground state's."}, "notes": ["The gradients are for atoms at rest. Vzz is the tensor's principal value of largest size. A coupling is the size of eQVzz/h, for the isotope's tabulated quadrupole moment Q (Stone, IAEA, INDC(NDS)-0833, 2021).", "Spin–orbit coupling is left out, which can move the gradients at and beside Pt. In our tests it moved some heavy elements' by next to nothing, and Bi's in Bi₂Se₃ by over half.", "We haven't compared a gradient at Pt with measurement, so the known error doesn't cover it."], "caution": "Some of these results are doubtful; see the notes after them.", "structure": {"cell": {"a": 6.726, "c": 3.419}, "sites": [["Sc", "4g", 0.1815, 0.6815, 0], ["Ni", "4h", 0.3785, 0.8785, 0.5], ["Pt", "2b", 0, 0, 0.5]], "relaxed_in": "r²SCAN", "starting_structure": "a calculated one from the Alexandria database"}, "values": {"sites": {"Sc": {"Vzz_1e21_V_per_m2": -2.0, "asymmetry": 0.69, "isotope": "45Sc", "quadrupole_coupling_size_MHz": 10.6, "highest_NQR_line_MHz": 2.16}, "Ni": {"Vzz_1e21_V_per_m2": 6.52, "asymmetry": 0.46, "isotope": "61Ni", "quadrupole_coupling_size_MHz": 25.5, "highest_NQR_line_MHz": 13.2}, "Pt": {"Vzz_1e21_V_per_m2": 25.4, "asymmetry": 0.0, "Vzz_axis": "along c"}}}, "ground_state": {"method": "r²SCAN", "program": "our DFT code", "energy_above_hull_meV_per_atom": 112, "magnetic_order": "none"}, "notes_on_the_results": {"notes": ["By Löwdin's projections in our DFT code, Pt's d orbitals hold 9.10 electrons, and dxy + dx²−y² − (dxz + dyz)/2 − dz² is −0.08, with z along the axis of Vzz. These counts move charge from anions to cations, so they compare only between sites with like neighbours, and to about 0.03 electron. A positive imbalance makes Vzz more positive, but uneven p orbitals, which aren't counted, often outweigh it.", "The gradient at Pt is what is left of large parts that cancel.", "The gradient at Ni is less sure than the known error says. In our repeats of gradients over 0.3 × 10²¹ V/m² that passed our other checks, our DFT code's and VASP's sizes differed by over a quarter at 17 of 48 sites of Ni, against 4% of the sites of most other elements.", "At Sc and Ni, a coarser mesh of k-points may change the gradient by up to a quarter, or by 0.04 × 10²¹ V/m² where it is small."]}, "run_times": {"this_property": ["Our DFT code, r²SCAN single point with electric field gradients (10 atoms, 2,448 k-points): 1.9 min on 4 vCPUs (Intel Xeon).", "Our DFT code, r²SCAN single point with electric field gradients on a coarser k-mesh as a check (10 atoms, 1,176 k-points): 34 s on 4 vCPUs (Intel Xeon).", "Our DFT code, r²SCAN single point (10 atoms, 576 k-points): 79 s on 4 vCPUs (Intel Xeon).", "Together these used 15 vCPU-minutes."]}}